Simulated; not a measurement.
{"formula": "KV2S3", "space_group": "Cmcm", "property": "magnetic ground state among collinear orders", "method": {"name": "r²SCAN", "program": "dft", "known_error": "On metals of V to Ni other than oxides and halides in our tests, it told rightly whether a magnet has a net moment or is an antiferromagnet in 82 of 96, made strong magnets' net moments 14% too large on average, and gave moments to 13 of 22 that have no magnetic order. Its competing phases and elements may have used any of our builds. Put on one zero, their energies agreed within 0.13 meV per atom in nine of ten, but about one magnetic run in fifty ended in another state."}, "notes": ["The moments are spins alone, and a site's is that within a sphere whose radius is about 0.4 of its atom's shortest bond.", "A label such as V1 counts that element's sites, in the structure's order.", "In our tests r²SCAN made most magnetic metals' net moments too large, a few by over half. A weak moment can be several times too large, and even a large one may not be real.", "r²SCAN's large moments on V made several metals' volumes over 5% too large in our tests."], "caution": "Some of these results are doubtful; see the notes after them.", "structure": {"cell": {"a": 3.781, "b": 14.414, "c": 9.41}, "sites": [["K", "4c", 0, 0.2525, 0.25], ["V", "4a", 0, 0, 0], ["V", "4c", 0, 0.5239, 0.25], ["S", "4c", 0, 0.9316, 0.25], ["S", "8f", 0, 0.3872, 0.5541]], "relaxed_in": "r²SCAN", "starting_structure": "a calculated one from the Alexandria database"}, "values": {"magnetic_order": "ferrimagnetic", "kind_of_order_is_decided_in_this_method": true, "net_moment_μB_per_formula_unit": 1.0, "magnetisation_T": 0.091, "site_moments_μB": {"V1": 2.18, "V2": -1.28}, "spin_polarisation_at_fermi_level_percent": -78, "whole_band_gap_of_the_insulating_spin_eV": 0.96, "list_of_orders": [{"order": "the ground state's order (spins opposed in all of the V1–V2 pairs at 3.04 Å, none of the V1–V1 pairs at 4.71 Å, all of the V1–V2 pairs at 7.25 Å and none of the V1–V1 pairs at 7.45 Å)", "energy_meV_per_magnetic_atom": 0}, {"order": "spins opposed in all of the V1–V2 pairs at 3.04 Å, none of the V1–V1 pairs at 4.71 Å, none of the V1–V2 pairs at 7.25 Å and all of the V1–V1 pairs at 7.45 Å", "energy_meV_per_magnetic_atom": 0.1}, {"order": "spins opposed in half of the V1–V2 pairs at 3.04 Å, all of the V1–V1 pairs at 4.71 Å, half of the V1–V2 pairs at 7.25 Å and none of the V1–V1 pairs at 7.45 Å", "energy_meV_per_magnetic_atom": 69}]}, "ground_state": {"method": "r²SCAN", "program": "dft", "energy_above_hull_meV_per_atom": 50}, "notes_on_the_results": {"notes": ["By their coarse meshes of k-points, the list's energies can be several meV off.", "The polarisation is averaged over about 0.1 eV, and is negative since it favours the minority spin.", "Spins are opposed in all of the V1–V2 pairs at 3.04 Å and in none of the V1–V1 pairs at 3.78 Å.", "This is the lowest state found from 19 collinear starts. The list's distances and energies, per V, are from rougher runs with fewer k-points, on the structure relaxed from parallel spins. Some spins of a parallel start turned over by themselves, so there is no relaxed parallel state to compare with. The list leaves out further states, from +69 up.", "It is a half-metal, with its gap in the majority spin. The polarisation's average reaches an edge of that gap, so the polarisation isn't a half-metal's 100% in the other spin, and the crystal may only be near one.", "The ground state's bands, in r²SCAN, touch or overlap only slightly, and that functional can close a real gap."]}}